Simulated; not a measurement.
{"formula": "Sr3Y3MgSe8", "space_group": "R-3m", "property": "relaxed structure and formation energy", "method": {"name": "r²SCAN+rVV10", "program": "dft"}, "notes": ["A learned potential took the relaxation's first steps, and DFT finished it. No distortion of lower symmetry was looked for, except any that an order of spins or orbitals brings, so the crystal may be unstable against one.", "The hull is built from a list of measured and predicted phases of these elements, in the same method. Most of those were relaxed by a learned potential and then loosely by DFT, which in a few left the potential's cell as it was.", "In our tests the cohesive energies of 22 transition metals missed by 0.4 eV per atom on average, and a compound carries its elements' errors in proportion.", "The states at the Fermi level are averaged over about 0.1 eV.", "A label such as Se1 counts that element's sites, in the structure's order.", "Our list of phases has no other structure of this formula, so none was compared."], "values": {"formation_energy_eV_per_atom": -2.13, "energy_above_hull_meV_per_atom": 48, "cohesive_energy_eV_per_atom": 4.95, "band_gap_eV": 0.0, "states_at_fermi_level_per_eV_per_atom": 0.21, "unenhanced_sommerfeld_coefficient_mJ_per_K2_per_mol_of_atoms": 0.5, "density_g_per_cm3": 4.74, "volume_Å3_per_atom": 27.69, "magnetic_order": "none", "dimensions_of_bonding": 3, "is_polar": false, "nearest_neighbours_Å": {"Mg–Se": 2.82, "Y–Se": 2.87, "Sr–Se": 3.04}, "neighbours": {"Sr": "6 Se (2 at 3.04 and 4 at 3.07 Å) [SrSe₆ octahedron, angles 83 to 97°]", "Y": "6 Se (4 at 2.87 and 2 at 2.88 Å) [YSe₆ octahedron, angles 86 to 94°]", "Mg": "6 Se at 2.82 Å [MgSe₆ octahedron]", "Se1": "3 Y at 2.88 Å and 3 Sr at 3.04 Å", "Se2": "1 Mg at 2.82 Å, 2 Y at 2.87 Å and 2 Sr at 3.07 Å"}, "lowest_mixture_of_other_formulas": [{"formula": "SrSe", "space_group": "Fm-3m", "share_of_atoms": 0.311, "formation_energy_eV_per_atom": -2.388, "structure_is_from": "the Materials Project"}, {"formula": "SrY2Se4", "space_group": "Pnma", "share_of_atoms": 0.311, "formation_energy_eV_per_atom": -2.282, "structure_is_from": "the Materials Project"}, {"formula": "Y5Se6", "space_group": "C2/m", "share_of_atoms": 0.244, "formation_energy_eV_per_atom": -2.163, "structure_is_from": "Alexandria"}, {"formula": "MgSe", "space_group": "Fm-3m", "share_of_atoms": 0.133, "formation_energy_eV_per_atom": -1.473, "structure_is_from": "the Materials Project"}], "energy_above_that_mixture_meV_per_atom": 48}, "structure": {"cell": {"a": 8.249, "c": 21.142}, "sites": [["Sr", "9d", 0.5, 0, 0.5], ["Y", "9e", 0.5, 0, 0], ["Mg", "3a", 0, 0, 0], ["Se", "6c", 0, 0, 0.2563], ["Se", "18h", 0.1638, 0.8362, 0.074]], "relaxed_in": "r²SCAN+rVV10", "before_relaxation": {"source": "a calculated one from the Alexandria database", "space_group": "R-3m", "cell": {"a": 8.319, "c": 21.371}, "sites": [["Sr", "9d", 0.5, 0, 0.5], ["Y", "9e", 0.5, 0, 0], ["Mg", "3a", 0, 0, 0], ["Se", "6c", 0, 0, 0.2564], ["Se", "18h", 0.1636, 0.8364, 0.0736]]}}, "notes_on_the_results": {"notes": ["Through its 6 Se, Sr shares edges with 4 Sr, 4 Y and 2 Mg, and corners with 6 Y. Through its 6 Se, Y shares edges with 4 Sr, 4 Y and 2 Mg, and corners with 6 Sr. Through its 6 Se, Mg shares edges with 6 Sr and 6 Y.", "The formation energy is relative to fcc Sr (ferromagnetic in r²SCAN+rVV10, unlike the real metal; the moments lower that metal by about 8 meV per Sr atom), hcp Y (ferromagnetic in r²SCAN+rVV10, unlike the real metal; the moments lower that metal by about 40 meV per Y atom), hcp Mg and trigonal Se.", "No lower state came from starting with parallel spins.", "Its Fermi level lies about 0.5 eV above a gap of about 1.7 eV, with 1 electron between them for every 15 atoms."], "on_the_method": {"known_error": "On compounds with a large volume per atom in our tests, it missed measured formation enthalpies by 0.06 eV per atom and volumes by 1.7% on average. Its competing phases and elements may have used any of our builds. Put on one zero, their energies agreed within 0.13 meV per atom in nine of ten, but about one magnetic run in fifty ended in another state."}}, "run_times": {"relaxation_and_ground_state": ["The learned potential PET-MAD, first guess at the structure, which DFT may not use (15 atoms): 16 s on 4 vCPUs (Intel Xeon).", "r²SCAN+rVV10 single point, 2 runs (15 atoms): 22 s (108 k-points, light settings) and 35 s (3×3×3 k-mesh, spin-polarised) on 4 vCPUs (Intel Xeon).", "r²SCAN+rVV10 single point, 3 runs (15 atoms): from 9 s (108 k-points, spin-polarised, light settings) to 18 s (6×6×6 k-mesh) on 16 vCPUs (Intel Xeon), summing to 36 s.", "r²SCAN+rVV10 relaxation (15 atoms, 98 k-points, 5 steps): 15 s on 16 vCPUs (Intel Xeon).", "r²SCAN+rVV10 single point with band energies (15 atoms, 5×5×5 k-mesh, bands at 65 k-points): 21 s on 16 vCPUs (Intel Xeon).", "Together these used 24 vCPU-minutes."]}}